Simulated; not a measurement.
{"series": "The ions of MoO2Clₙ, in the gas", "what_changes": "the number of Cl ligands, n", "about": "These values are gathered from the members' own records, and the series may have further members that aren't given here. A pair of members is compared in the methods that have both. The methods disagree on it if two put it in opposite orders, each by more than any stated margin, and it's otherwise too close to tell if one is within that margin. Signs are counted likewise. A percentage is null where the mean size is within the margin. Agreement between methods doesn't show that they're right.", "quantities": [{"quantity": "the vertical ionisation energy, in eV", "methods_and_checks": ["Single points in PySCF, in a triple-zeta basis with diffuse functions (quadruple zeta for CCSD(T)), on ωB97X-D3(BJ) structures, with a shared spin–orbit shift and, unless the value is vertical, zero-point energy. A member may never have been made. The check that follows covers only the members that are marked as within it. On 24 measured vertical ionisation energies of transition metals' compounds (d⁰ and d¹⁰ halides and oxides, metallocenes and two carbonyls), ωB97M-V is off by a mean of 0.22 eV (2.3%), which passes the limit of 5% that was set beforehand, as do its trends."], "members": [{"member": "MoO2", "note": "In the reference determinant of B2GP-PLYP-D3(BJ), MoO2⁺ at the neutral's structure is a mixture of spins (⟨S²⟩ is 1.34, against 0.75 for a pure doublet), which makes B2GP-PLYP-D3(BJ) less sure.", "ωB97M-V": 8.78, "PBE0-D3(BJ)": 8.85, "r²SCAN-D4": 8.77, "B2GP-PLYP-D3(BJ)": 9.39, "CCSD(T)": 8.55}, {"member": "MoO2Cl", "ωB97M-V": 9.73, "PBE0-D3(BJ)": 9.68, "r²SCAN-D4": 9.51, "B2GP-PLYP-D3(BJ)": 9.26, "CCSD(T)": 9.5}, {"member": "MoO2Cl2", "note": "In the reference determinant of B2GP-PLYP-D3(BJ), MoO2Cl2⁺ at the neutral's structure is a mixture of spins (⟨S²⟩ is 0.96, against 0.75 for a pure doublet), which makes B2GP-PLYP-D3(BJ) less sure.", "ωB97M-V": 12.05, "PBE0-D3(BJ)": 11.82, "r²SCAN-D4": 11.64, "B2GP-PLYP-D3(BJ)": 12.54, "CCSD(T)": 12.18}], "agreement": {"margin": 0.05, "all methods": {"on_each_member's_sign": {"agree": 3, "disagree": 0}, "on_each_pair's_order": {"agree": 2, "disagree": 1}}, "PBE0-D3(BJ) against ωB97M-V": {"on_each_member's_sign": {"agree": 3, "disagree": 0}, "on_each_pair's_order": {"agree": 3, "disagree": 0}, "mean_difference": -0.07, "mean_absolute_difference_as_percent_of_the_mean_size": 1.1, "mean_absolute_difference_in_changes_between_members_as_percent_of_their_mean_size": 9.2}, "r²SCAN-D4 against ωB97M-V": {"on_each_member's_sign": {"agree": 3, "disagree": 0}, "on_each_pair's_order": {"agree": 3, "disagree": 0}, "mean_difference": -0.213, "mean_absolute_difference_as_percent_of_the_mean_size": 2.1, "mean_absolute_difference_in_changes_between_members_as_percent_of_their_mean_size": 12.2}, "B2GP-PLYP-D3(BJ) against ωB97M-V": {"on_each_member's_sign": {"agree": 3, "disagree": 0}, "on_each_pair's_order": {"agree": 2, "disagree": 1}, "mean_difference": 0.21, "mean_absolute_difference_as_percent_of_the_mean_size": 5.1, "mean_absolute_difference_in_changes_between_members_as_percent_of_their_mean_size": 33.0}, "CCSD(T) against ωB97M-V": {"on_each_member's_sign": {"agree": 3, "disagree": 0}, "on_each_pair's_order": {"agree": 3, "disagree": 0}, "mean_difference": -0.11, "mean_absolute_difference_as_percent_of_the_mean_size": 1.9, "mean_absolute_difference_in_changes_between_members_as_percent_of_their_mean_size": 11.0}}}, {"quantity": "the adiabatic ionisation energy, in eV", "methods_and_checks": ["Single points in PySCF, in a triple-zeta basis with diffuse functions (quadruple zeta for CCSD(T)), on ωB97X-D3(BJ) structures, with a shared spin–orbit shift and, unless the value is vertical, zero-point energy. A member may never have been made. Each ion has the lowest form that any start reached. Other isomers weren't searched for, and may lie lower. The check that follows covers only the members that are marked as within it. On 23 measured adiabatic ionisation energies of transition metals' compounds (small oxides, carbonyls, Cp compounds and three monofluorides), ωB97M-V is off by a mean of 0.22 eV (2.9%), which passes the limit of 5% that was set beforehand, as do its trends."], "members": [{"member": "MoO2", "note": "It's within the check. In the reference determinant of B2GP-PLYP-D3(BJ), MoO2⁺ is a mixture of spins (⟨S²⟩ is 0.91, against 0.75 for a pure doublet), which makes B2GP-PLYP-D3(BJ) less sure.", "ωB97M-V": 8.63, "PBE0-D3(BJ)": 8.69, "r²SCAN-D4": 8.65, "B2GP-PLYP-D3(BJ)": 8.6, "CCSD(T)": 8.46}, {"member": "MoO2Cl", "ωB97M-V": 9.43, "PBE0-D3(BJ)": 9.35, "r²SCAN-D4": 9.22, "B2GP-PLYP-D3(BJ)": 9.06, "CCSD(T)": 9.29}, {"member": "MoO2Cl2", "ωB97M-V": 11.66, "PBE0-D3(BJ)": 11.48, "r²SCAN-D4": 11.37, "B2GP-PLYP-D3(BJ)": 11.96, "CCSD(T)": 11.8}], "agreement": {"margin": 0.05, "all methods": {"on_each_member's_sign": {"agree": 3, "disagree": 0}, "on_each_pair's_order": {"agree": 3, "disagree": 0}}, "PBE0-D3(BJ) against ωB97M-V": {"on_each_member's_sign": {"agree": 3, "disagree": 0}, "on_each_pair's_order": {"agree": 3, "disagree": 0}, "mean_difference": -0.0667, "mean_absolute_difference_as_percent_of_the_mean_size": 1.1, "mean_absolute_difference_in_changes_between_members_as_percent_of_their_mean_size": 7.9}, "r²SCAN-D4 against ωB97M-V": {"on_each_member's_sign": {"agree": 3, "disagree": 0}, "on_each_pair's_order": {"agree": 3, "disagree": 0}, "mean_difference": -0.16, "mean_absolute_difference_as_percent_of_the_mean_size": 1.7, "mean_absolute_difference_in_changes_between_members_as_percent_of_their_mean_size": 10.2}, "B2GP-PLYP-D3(BJ) against ωB97M-V": {"on_each_member's_sign": {"agree": 3, "disagree": 0}, "on_each_pair's_order": {"agree": 3, "disagree": 0}, "mean_difference": -0.0333, "mean_absolute_difference_as_percent_of_the_mean_size": 2.4, "mean_absolute_difference_in_changes_between_members_as_percent_of_their_mean_size": 22.1}, "CCSD(T) against ωB97M-V": {"on_each_member's_sign": {"agree": 3, "disagree": 0}, "on_each_pair's_order": {"agree": 3, "disagree": 0}, "mean_difference": -0.0567, "mean_absolute_difference_as_percent_of_the_mean_size": 1.5, "mean_absolute_difference_in_changes_between_members_as_percent_of_their_mean_size": 10.2}}}, {"quantity": "the adiabatic electron affinity, in eV", "methods_and_checks": ["Single points in PySCF, in a triple-zeta basis with diffuse functions (quadruple zeta for CCSD(T)), on ωB97X-D3(BJ) structures, with a shared spin–orbit shift and, unless the value is vertical, zero-point energy. A member may never have been made. Each ion has the lowest form that any start reached. Other isomers weren't searched for, and may lie lower. The check that follows covers only the members that are marked as within it. On 36 measured adiabatic electron affinities of transition metals' compounds (mostly oxides and carbonyls, with only two halides), ωB97M-V is off by a mean of 0.20 eV (9.8%), which passes the limit of 12% that was set beforehand, as do its trends."], "members": [{"member": "MoO2", "note": "It's within the check.", "ωB97M-V": 2.09, "PBE0-D3(BJ)": 2.06, "r²SCAN-D4": 1.97, "B2GP-PLYP-D3(BJ)": 1.87, "CCSD(T)": 2.07}, {"member": "MoO2Cl", "note": "The singlet of MoO2Cl⁻ lies too close to its triplet to be sure of its spin.", "ωB97M-V": 2.57, "PBE0-D3(BJ)": 2.48, "r²SCAN-D4": 2.33, "B2GP-PLYP-D3(BJ)": 2.28, "CCSD(T)": 2.4}, {"member": "MoO2Cl2", "ωB97M-V": 2.79, "PBE0-D3(BJ)": 2.6, "r²SCAN-D4": 2.4, "B2GP-PLYP-D3(BJ)": 2.38, "CCSD(T)": 2.57}], "agreement": {"margin": 0.05, "all methods": {"on_each_member's_sign": {"agree": 3, "disagree": 0}, "on_each_pair's_order": {"agree": 3, "disagree": 0}}, "PBE0-D3(BJ) against ωB97M-V": {"on_each_member's_sign": {"agree": 3, "disagree": 0}, "on_each_pair's_order": {"agree": 3, "disagree": 0}, "mean_difference": -0.103, "mean_absolute_difference_as_percent_of_the_mean_size": 4.2, "mean_absolute_difference_in_changes_between_members_as_percent_of_their_mean_size": 22.9}, "r²SCAN-D4 against ωB97M-V": {"on_each_member's_sign": {"agree": 3, "disagree": 0}, "on_each_pair's_order": {"agree": 3, "disagree": 0}, "mean_difference": -0.25, "mean_absolute_difference_as_percent_of_the_mean_size": 10.1, "mean_absolute_difference_in_changes_between_members_as_percent_of_their_mean_size": 38.6}, "B2GP-PLYP-D3(BJ) against ωB97M-V": {"on_each_member's_sign": {"agree": 3, "disagree": 0}, "on_each_pair's_order": {"agree": 3, "disagree": 0}, "mean_difference": -0.307, "mean_absolute_difference_as_percent_of_the_mean_size": 12.3, "mean_absolute_difference_in_changes_between_members_as_percent_of_their_mean_size": 27.1}, "CCSD(T) against ωB97M-V": {"on_each_member's_sign": {"agree": 3, "disagree": 0}, "on_each_pair's_order": {"agree": 3, "disagree": 0}, "mean_difference": -0.137, "mean_absolute_difference_as_percent_of_the_mean_size": 5.5, "mean_absolute_difference_in_changes_between_members_as_percent_of_their_mean_size": 28.6}}}, {"quantity": "the peak of the total cross section for ionisation by electrons, in Å²", "methods_and_checks": ["The binary-encounter-Bethe (BEB) model, on PySCF's Hartree–Fock orbitals with its threshold moved to DFT's ionisation energy, or on G₀W₀'s levels from ωB97X-D3(BJ). Both have core potentials beyond Ne. On 1 measured peak cross section of a transition metal's compound, BEB on Hartree–Fock's levels is off by 0.30 Å² (2.0%), but that is too few to judge."], "members": [{"member": "MoO2", "BEB on Hartree–Fock's levels": 7.2, "BEB on G₀W₀'s levels": 8.56}, {"member": "MoO2Cl", "BEB on Hartree–Fock's levels": 9.11, "BEB on G₀W₀'s levels": 10.6}, {"member": "MoO2Cl2", "BEB on Hartree–Fock's levels": 11.4, "BEB on G₀W₀'s levels": 13.3}], "agreement": {"BEB on G₀W₀'s levels against BEB on Hartree–Fock's levels": {"on_each_member's_sign": {"agree": 3, "disagree": 0}, "on_each_pair's_order": {"agree": 3, "disagree": 0}, "mean_difference": 1.58, "mean_absolute_difference_as_percent_of_the_mean_size": 17.1, "mean_absolute_difference_in_changes_between_members_as_percent_of_their_mean_size": 12.9}}}, {"quantity": "the mean static electronic polarisability, in Å³", "methods_and_checks": ["ωB97M-V without its VV10 term, in PySCF, with all electrons in x2c-TZVPPall and diffuse functions. The polarisability is the electronic part alone, from the dipole in small static fields. The check that follows covers only the members that are marked as within it. On 16 measured polarisabilities (of hydrides, halides, three metallocenes and OsO4), ωB97M-V is off by a mean of 0.31 Å³ (3.6%), which passes the limit of 6% that was set beforehand, as do its trends."], "members": [{"member": "MoO2", "ωB97M-V": 7.73}, {"member": "MoO2Cl", "ωB97M-V": 8.57}, {"member": "MoO2Cl2", "ωB97M-V": 10.6}]}]}